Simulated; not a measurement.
{"formula": "Bi2CdS4", "space_group": "C2/m", "property": "the band gap in LAK, TASK, mTASK or HLE17, semilocal stand-ins for a hybrid", "method": {"name": "a meta-GGA made for gaps, starting from the crystal as relaxed in r²SCAN+rVV10", "program": "VASP 6.6.1", "settings": {"functional": "LAK"}, "run_in": "LAK", "in_general": "Each meta-GGA is self-consistent on the ground state's structure and magnetic order, without spin–orbit coupling. Against measured gaps, our mean signed errors for s–p semiconductors and for insulators over 4.5 eV were: TASK +0.1 and −0.5 eV, mTASK +0.4 and +0.5, LAK −0.2 and −2.4, HLE17 −0.3 and −1.7, and r²SCAN −0.6 and −2.5. All were low for oxides with empty d shells, and TASK averaged −0.7 in oxides and fluorides. VASP gives the levels, and our own scripts find the band edges. Any check in GPAW calls Libxc through a wrapper of our own for LAK and HLE17, and makes some of its PAW files afresh."}, "values": {"band_gap_in_LAK_in_eV": 1.99, "excess_of_the_least_direct_gap_over_the_band_gap_in_LAK_in_eV": 0.13}, "structure": {"cell": {"a": 13.032, "b": 3.976, "c": 14.695, "beta": 116.31}, "sites": [["Bi", "4i", 0.2157, 0, 0.3683], ["Bi", "4i", 0.3485, 0, 0.1414], ["Cd", "2a", 0, 0, 0], ["Cd", "2c", 0, 0, 0.5], ["S", "4i", 0.0054, 0, 0.1762], ["S", "4i", 0.1761, 0, 0.6828], ["S", "4i", 0.3348, 0, 0.9573], ["S", "4i", 0.3933, 0, 0.5565]], "relaxed_in": "r²SCAN+rVV10", "starting_structure": "a calculated one from the Open Quantum Materials Database"}, "notes_on_the_results": {"notes": ["Band gap in LAK, by VASP, on the structure that r²SCAN+rVV10 gave: 1.99 eV, indirect, from a point near k = (0.06, 0.19, 0) to a point near k = (0.69, 0, 0.02). The least direct gap is 2.12 eV, at a point near k = (0.66, 0, −0.04). Here k is in the reciprocal axes of the conventional cell.", "Band gap in r²SCAN+rVV10 itself, by our DFT code in the ground state: 1.62 eV, indirect, from a point near k = (0.01, 0.19, 0.01) to a point near k = (0.67, 0, 0)."]}, "run_times": {"this_calculation": ["VASP, LAK ground state and band-edge search (14 atoms, 36 k-points): 11 min on 16 vCPUs (Intel Xeon)."]}}